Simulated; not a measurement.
{"formula": "Sc3Mg3PdAu2", "space_group": "P-62m", "property": "relaxed structure and formation energy", "method": {"name": "r²SCAN", "program": "our DFT code", "known_error": "On alloys and other crystals with few anions or none in our tests, it missed measured formation enthalpies by 0.05 eV per atom and volumes by 1.5% on average. Its competing phases and elements may have used any of our builds. Put on one zero, their energies agreed within 0.13 meV per atom in nine of ten, but about one magnetic run in fifty ended in another state."}, "notes": ["A learned potential took the relaxation's first steps, and DFT finished it. No distortion of lower symmetry was looked for, except any that an order of spins or orbitals brings, so the crystal may be unstable against one.", "The values with spin–orbit coupling rest on a further run, with no atom moved. All the others leave it out. In our tests on six compounds, our DFT code and VASP differed by 0.01 eV per atom on average in the coupling's effect on the formation energy.", "The hull is built from a list of measured and predicted phases of these elements, in the same method. Most of those were relaxed by a learned potential and then loosely by DFT, which in a few left the potential's cell as it was.", "In our tests the cohesive energies of 22 transition metals missed by 0.4 eV per atom on average, and a compound carries its elements' errors in proportion.", "The states at the Fermi level are averaged over about 0.1 eV.", "The formation energy is relative to hcp Sc (ferromagnetic in r²SCAN, unlike the real metal; the moments lower that metal by about 40 meV per Sc atom), hcp Mg, fcc Pd (ferromagnetic in r²SCAN, unlike the real metal; the moments lower that metal by about 10 meV per Pd atom) and fcc Au.", "Our list of phases has no other structure of this formula, so none was compared."], "values": {"formation_energy_eV_per_atom": -0.634, "energy_above_hull_meV_per_atom": 17, "cohesive_energy_eV_per_atom": 3.76, "band_gap_eV": 0.0, "states_at_fermi_level_per_eV_per_atom": 0.95, "unenhanced_sommerfeld_coefficient_mJ_per_K2_per_mol_of_atoms": 2.23, "density_g_per_cm3": 6.61, "volume_Å3_per_atom": 19.77, "magnetic_order": "none", "formation_energy_with_spin_orbit_eV_per_atom": -0.66, "band_gap_with_spin_orbit_eV": 0.0, "states_at_fermi_level_with_spin_orbit_per_eV_per_atom": 0.91, "dimensions_of_bonding": 3, "is_polar": false, "nearest_neighbours_Å": {"Mg–Pd": 2.65, "Mg–Au": 2.79, "Sc–Au": 2.93}, "neighbours": {"Sc": "4 Au at 2.93 Å, 1 Pd at 2.98 Å and 6 Mg (2 at 3.15 and 4 at 3.24 Å)", "Mg": "2 Pd at 2.65 Å, 2 Au at 2.79 Å, 6 Sc (2 at 3.15 and 4 at 3.24 Å) and 2 Mg at 3.16 Å", "Pd": "6 Mg at 2.65 Å and 3 Sc at 2.98 Å", "Au": "3 Mg at 2.79 Å and 6 Sc at 2.93 Å"}, "shortest_distances_of_other_pairs_Å": {"Sc–Sc": 3.83, "Pd–Pd": 3.86, "Au–Au": 3.86}, "lowest_mixture_of_other_formulas": [{"formula": "ScMgAu", "space_group": "Pnma", "share_of_atoms": 0.667, "formation_energy_eV_per_atom": -0.667, "structure_is_from": "OQMD"}, {"formula": "Sc2MgPd2", "space_group": "P4/mbm", "share_of_atoms": 0.238, "formation_energy_eV_per_atom": -0.738, "structure_is_from": "OQMD"}, {"formula": "ScMg4Pd", "space_group": "Cmmm", "share_of_atoms": 0.095, "formation_energy_eV_per_atom": -0.326, "structure_is_by_analogy": true}], "energy_above_that_mixture_meV_per_atom": 17}, "structure": {"cell": {"a": 7.299, "c": 3.856}, "sites": [["Sc", "3f", 0.4088, 0, 0], ["Mg", "3g", 0.7502, 0, 0.5], ["Pd", "1a", 0, 0, 0], ["Au", "2d", "1/3", "2/3", 0.5]], "relaxed_in": "r²SCAN", "before_relaxation": {"source": "a calculated one from the Open Quantum Materials Database", "space_group": "P-62m", "cell": {"a": 7.311, "c": 3.889}, "sites": [["Sc", "3f", 0.4073, 0, 0], ["Mg", "3g", 0.7499, 0, 0.5], ["Pd", "1a", 0, 0, 0], ["Au", "2d", "1/3", "2/3", 0.5]]}}, "notes_on_the_results": {"notes": ["No lower state came from starting with parallel or opposed spins."]}, "run_times": {"relaxation_and_ground_state": ["The learned potential PET-MAD, first guess at the structure, which DFT may not use (9 atoms): 15 s on 4 vCPUs (AMD EPYC).", "Our DFT code, r²SCAN single point, 13 runs: from 13 s (9 atoms, 250 k-points, light settings) to 43 s (18 atoms, 5×5×5 k-mesh, spin-polarised, light settings) on 4 vCPUs (AMD EPYC), summing to 5.6 min.", "Our DFT code, r²SCAN single point, 5 runs (18 atoms, 180 k-points, spin-polarised, light settings): 26 to 33 s each on 16 vCPUs (AMD EPYC), summing to 2.5 min.", "Our DFT code, r²SCAN relaxation (9 atoms, 250 k-points, 6 steps): 29 s on 4 vCPUs (AMD EPYC).", "Our DFT code, r²SCAN relaxation (9 atoms, 637 k-points, 6 steps): 15 s on 16 vCPUs (AMD EPYC).", "Our DFT code, r²SCAN single point with band energies (9 atoms, 360 k-points, bands at 128 k-points): 14 s on 16 vCPUs (AMD EPYC).", "Our DFT code, r²SCAN single point with density of states (9 atoms, 128 k-points, 1,024-point k-mesh for the density of states): 27 s on 4 vCPUs (AMD EPYC).", "Our DFT code, r²SCAN+SOC single point with density of states (9 atoms, 128 k-points, 1,024-point k-mesh for the density of states): 22 s on 16 vCPUs (AMD EPYC).", "Together these used 80 vCPU-minutes."]}}